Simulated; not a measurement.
{"formula": "CoMn(PO4)2", "space_group": "P1", "property": "magnetic ground state among collinear orders", "method": {"name": "r²SCAN+U (U = 2.3 eV on Co and 1.7 eV on Mn)", "program": "dft", "known_error": "On oxides and halides with a U in our tests, it told rightly whether a magnet has a net moment or is an antiferromagnet in 158 of 184, missed measured ordered moments by 0.3 μB on average, and gave an order to 10 of 11 that really have none. Its competing phases and elements may have used any of our builds. Put on one zero, their energies agreed within 0.13 meV per atom in nine of ten, but about one magnetic run in fifty ended in another state."}, "notes": ["The moments are spins alone, and a site's is that within a sphere whose radius is about 0.4 of its atom's shortest bond.", "A label such as Co2 counts that element's sites, in the structure's order.", "In our tests on oxides, the gap in r²SCAN with a U missed measured ones by 0.5 eV on average, and was about as often too wide as too narrow.", "With a U, an order of the d orbitals can distort a crystal far more than it really does."], "caution": "Some of these results are doubtful; see the notes after them.", "structure": {"cell": {"a": 8.272, "b": 8.354, "c": 8.419, "alpha": 119.37, "beta": 90.67, "gamma": 118.82}, "sites": [["Co", "1a", 0, 0, 0], ["Co", "1a", 0.1397, 0.7131, 0.8568], ["Co", "1a", 0.6463, 0.7164, 0.362], ["Mn", "1a", 0.2854, 0.4302, 0.7184], ["Mn", "1a", 0.5013, 0.9977, 0.4996], ["Mn", "1a", 0.781, 0.4257, 0.2148], ["P", "1a", 0.1062, 0.9318, 0.6121], ["P", "1a", 0.1877, 0.5095, 0.1108], ["P", "1a", 0.3913, 0.2144, 0.3206], ["P", "1a", 0.5953, 0.9136, 0.8108], ["P", "1a", 0.6835, 0.4969, 0.8945], ["P", "1a", 0.8941, 0.2141, 0.4017], ["O", "1a", 0.0258, 0.5366, 0.1668], ["O", "1a", 0.0565, 0.3908, 0.6029], ["O", "1a", 0.0969, 0.891, 0.7723], ["O", "1a", 0.1561, 0.1641, 0.6911], ["O", "1a", 0.1593, 0.2954, 0.0569], ["O", "1a", 0.2079, 0.5454, 0.9438], ["O", "1a", 0.2294, 0.0321, 0.124], ["O", "1a", 0.262, 0.8985, 0.535], ["O", "1a", 0.3229, 0.3284, 0.4808], ["O", "1a", 0.3905, 0.6959, 0.2748], ["O", "1a", 0.393, 0.7248, 0.7846], ["O", "1a", 0.4638, 0.0952, 0.3583], ["O", "1a", 0.5272, 0.5343, 0.8586], ["O", "1a", 0.5547, 0.4017, 0.3101], ["O", "1a", 0.5804, 0.8838, 0.6117], ["O", "1a", 0.6207, 0.1226, 0.9683], ["O", "1a", 0.6388, 0.2713, 0.7343], ["O", "1a", 0.6904, 0.5248, 0.0914], ["O", "1a", 0.7279, 0.0357, 0.4237], ["O", "1a", 0.7596, 0.887, 0.8424], ["O", "1a", 0.8383, 0.3477, 0.3714], ["O", "1a", 0.8829, 0.6721, 0.9109], ["O", "1a", 0.9074, 0.7692, 0.4546], ["O", "1a", 0.9497, 0.0843, 0.2428]], "relaxed_in": "r²SCAN+U (U = 2.3 eV on Co and 1.7 eV on Mn)", "starting_structure": "a calculated one from the Materials Project"}, "values": {"magnetic_order": "ferrimagnetic", "kind_of_order_is_decided_in_this_method": false, "net_moment_μB_per_formula_unit": 2.0, "magnetisation_T": 0.17, "site_moments_μB": {"Co2": 2.65, "Co1": -3.04, "Co3": 2.64, "Mn3": 3.29, "Mn2": -2.53, "Mn1": 2.56, "O4": 0.03, "O23": 0.05, "O20": -0.11, "O24": -0.06, "O5": -0.07, "O12": -0.03, "O8": -0.03, "O3": -0.04, "O7": -0.07, "O10": 0.04, "O15": 0.03, "O19": 0.03}, "list_of_orders": [{"order": "the ground state's order (spins opposed in none of the Co3–Mn3 pairs at 2.89 Å, all of the Co3–Mn2 pairs at 2.89 Å, all of the Co1–Co2 pairs at 2.90 Å and none of the Co2–Mn1 pairs at 2.91 Å)", "energy_meV_per_magnetic_atom": -7.1}, {"order": "spins opposed in all of the Co3–Mn3 pairs at 2.89 Å, none of the Co3–Mn2 pairs at 2.89 Å, all of the Co1–Co2 pairs at 2.90 Å and none of the Co2–Mn1 pairs at 2.91 Å", "energy_meV_per_magnetic_atom": -6.5}, {"order": "spins opposed in all of the Co3–Mn3 pairs at 2.89 Å, none of the Co3–Mn2 pairs at 2.89 Å, none of the Co1–Co2 pairs at 2.90 Å and all of the Co2–Mn1 pairs at 2.91 Å", "energy_meV_per_magnetic_atom": -4.5}, {"order": "parallel spins", "energy_meV_per_magnetic_atom": 0}, {"order": "Co opposed to Mn (spins opposed in all of the Co3–Mn3 pairs at 2.89 Å, all of the Co3–Mn2 pairs at 2.89 Å, none of the Co1–Co2 pairs at 2.90 Å and all of the Co2–Mn1 pairs at 2.91 Å)", "energy_meV_per_magnetic_atom": 2.5}]}, "ground_state": {"method": "r²SCAN+U", "program": "dft", "energy_above_hull_meV_per_atom": 34}, "notes_on_the_results": {"notes": ["By their coarse meshes of k-points, the list's energies can be several meV off.", "The crystal's relaxation began in space group R3 with 36 atoms in the primitive cell, and didn't keep that symmetry.", "The magnetic order is undecided, since the lowest states are too close to rank with confidence. One of them has opposed spins and no net moment, and the values are for another. Spins are opposed in all of the Co3–Mn2 pairs at 2.89 Å and in all of the Co1–Co2 pairs at 2.90 Å.", "This is the lowest state found from 47 collinear starts. The list's distances and energies, per Co or Mn atom, are from rougher runs with fewer k-points, on the structure relaxed from parallel spins. With the full k-points, and relaxed only where that promised a gain, this state lies 7.1 meV per Co or Mn atom below parallel spins. Relaxing this order promised next to no gain, so its structure is the one to which the parallel start relaxed. The list leaves out further states, from −2.9 up.", "The electrons with a U may settle in several states, and this is the lowest that a search found in this cell. The orbitals with a U have less symmetry than the starting structure, and the atoms were free to follow. A run that starts from free atoms' orbitals, with high parallel spins, ends instead in a metal. That lies 57 meV per atom above the lowest state that a search of the orbitals finds, with both on a starting guess that a learned potential had relaxed and DFT hadn't."]}}